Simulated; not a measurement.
{"formula": "CdSe", "space_group": "R3m", "property": "dielectric response", "method": {"name": "r²SCAN perturbation theory for the field, and r²SCAN+rVV10 finite displacements for the vibrations, at 0 K", "program": "dft", "known_error": "In our tests against measurements, in r²SCAN, electronic permittivities of main-group and closed-shell compounds were typically 4% too high (65 crystals), and static ones under 20 were 4% off (85, mostly measured at room temperature)."}, "notes": ["In our tests on crystals that have gaps under 1.5 eV and no Pb or Bi, the electronic permittivity was up to 40% off.", "The indices and the reflectance, at normal incidence, hold well below the gap and above the vibrations, and the polarisability is by Clausius and Mossotti's relation. A single permittivity is a mean over directions, and the single index and the reflectance follow from the mean electronic permittivity. The principal indices are listed lowest first, and the birefringence is their spread.", "Tensors have x along a and y in the plane of a and b, and a Born tensor is that of the atom at its site's listed position, with a row for each direction of the field. An element's sites are numbered in the structure's order.", "The listed frequencies are harmonic, at Γ and transverse, with each degenerate set given once. Stability away from Γ wasn't calculated.", "The static permittivity is for a cell that keeps its shape, so it leaves out any part from a piezoelectric strain."], "caution": "Some of these results are doubtful; see the notes after them.", "structure": {"cell": {"a": 4.315, "c": 31.698}, "sites": [["Cd", "3a", 0, 0, 0], ["Cd", "3a", 0, 0, 0.2222], ["Cd", "3a", 0, 0, 0.4445], ["Se", "3a", 0, 0, 0.0835], ["Se", "3a", 0, 0, 0.3056], ["Se", "3a", 0, 0, 0.5279]], "relaxed_in": "r²SCAN+rVV10", "starting_structure": "a calculated one from the Alexandria database"}, "values": {"static_permittivity": 9.67, "electronic_permittivity": 6.41, "ionic_permittivity": 3.26, "refractive_index": 2.53, "principal_refractive_indices": [2.529, 2.529, 2.539], "birefringence": 0.009, "reflectance_below_the_gap": 0.188, "electronic_polarisability_Å3_per_formula_unit": 8.72, "static_permittivity_tensor": [[9.56, 0, 0], [0, 9.56, 0], [0, 0, 9.9]], "electronic_permittivity_tensor": [[6.4, 0, 0], [0, 6.4, 0], [0, 0, 6.44]], "born_charges_e": [{"site": "Cd1", "mean": 2.23, "tensor": [[2.22, 0, 0], [0, 2.22, 0], [0, 0, 2.24]]}, {"site": "Cd2", "mean": 2.22, "tensor": [[2.19, 0, 0], [0, 2.19, 0], [0, 0, 2.27]]}, {"site": "Cd3", "mean": 2.21, "tensor": [[2.17, 0, 0], [0, 2.17, 0], [0, 0, 2.27]]}, {"site": "Se1", "mean": -2.22, "tensor": [[-2.18, 0, 0], [0, -2.18, 0], [0, 0, -2.28]]}, {"site": "Se2", "mean": -2.22, "tensor": [[-2.2, 0, 0], [0, -2.2, 0], [0, 0, -2.25]]}, {"site": "Se3", "mean": -2.22, "tensor": [[-2.2, 0, 0], [0, -2.2, 0], [0, 0, -2.25]]}], "infrared_active_frequencies_cm-1": [30, 30, 104, 105, 166, 169, 172, 174, 194, 194], "permittivity_that_each_adds": [0.0, 0.0, 0.0, 0.0, 1.15, 2.09, 0.01, 0.0, 0.0, 0.0], "other_optical_frequencies_cm-1": [], "highest_polar_longitudinal_frequency_cm-1": 206}, "measured": ["Measured on CdSe (P63mc): electronic permittivity 5.8 (optical dielectric constant).", "Measured on CdSe (wurtzite, P63mc): electronic permittivity 6.1 (directional average).", "Measured on CdSe (phase not stated): electronic permittivity 6.2 (optical frequency).", "Measured on CdSe (P63mc): refractive index 2.5 (infrared transparency range).", "Measured on CdSe (hexagonal, 6mm, P63mc): refractive index 2.54 (at 1150 nm, uniaxial).", "Measured on CdSe (P63mc): refractive index 2.5 (single crystal, at 10000 nm).", "Measured on CdSe (P63mc): size of the birefringence 0.019 (single crystal, positive (ne > no)).", "Measured on CdSe (P63mc): size of the birefringence 0.019 (single crystal, positive uniaxial).", "Measured on CdSe (P63mc): size of the birefringence 0.0195 (single crystal, at 2600 nm).", "Measured on CdSe (wurtzite, P63mc): static permittivity 10.6 (300 K).", "Measured on CdSe (P63mc): static permittivity 10.1.", "Measured on CdSe (P63mc): static permittivity 10.2 (300 K).", "Measured on CdSe (P63mc): zone-centre LO phonon 210 cm⁻¹ (bulk, Raman).", "Measured on CdSe (hexagonal, P63mc): zone-centre LO phonon 210 cm⁻¹ (298 K).", "Measured on CdSe (phase not stated): zone-centre LO phonon 214 cm⁻¹ (77 K, A1, Raman scattering)."], "ground_state": {"method": "r²SCAN+rVV10", "program": "dft", "energy_above_hull_meV_per_atom": 0, "magnetic_order": "none"}, "notes_on_the_results": {"notes": ["The least direct gap is only 1.06 eV in r²SCAN+rVV10, whose gaps are usually too narrow, so the electronic permittivity and the figures that grow with it may be too large. In our tests r²SCAN's ε∞ was 7% above measurement in GaAs, but 29% in Cu₂O, whose band edge has d states.", "Of the 3.26 that the ions add to the mean permittivity, 2.09 comes from the vibration at 169 cm⁻¹ (kinetic energy 59% Se and 41% Cd) and 1.15 from that at 166 cm⁻¹ (59% Se and 41% Cd). The polar vibrations' mean frequency, weighted by what each adds and taken over inverse squares, is 168 cm⁻¹.", "The lowest optical vibration's kinetic energy is 64% Cd and 36% Se, and the highest one's 73% Se and 27% Cd.", "The remaining notes are on the crystal's structure and ground state.", "At its size, the gap in r²SCAN+rVV10 is typically 20 to 40% too narrow, by our tests, and can be under half the real one."]}, "run_times": {"this_property": ["r²SCAN+rVV10 finite-difference Γ-point phonons with their ground state (6 atoms, 147 k-points): 40 s on 16 vCPUs (AMD EPYC).", "r²SCAN DFPT permittivity and Born charges with their ground state (6 atoms, 147 k-points, 784-point k-mesh for the density and further k-points of its own for the field's response): 79 s on 16 vCPUs (AMD EPYC).", "Together these used 32 vCPU-minutes."]}}